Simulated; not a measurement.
{"formula": "SmTiGe", "space_group": "I4/mmm", "property": "optical response and colour of a metal", "method": {"name": "r²SCAN", "program": "our DFT code", "known_error": "In our tests on 21 metals, its reflectance near 633 nm missed the measured one by 4 percentage points in the median, but by 19 to 28 in copper, TiN and AuAl₂, and in an earlier test by 38 in VN."}, "notes": ["The spectrum is that of independent particles, without local fields or spin–orbit coupling. The free electrons' damping isn't calculated, but taken as 0.1 eV. The transitions between bands are smeared by 0.1 eV, and their lifetimes, which would smooth peaks and dips, are left out.", "A reflectance is a flat surface's at normal incidence, and the colour is that of its mirror reflection in daylight. They and ε are means over polarisations. The film is free-standing and has that mean ε, and the sunlight is AM1.5G. The sphere is far smaller than the wavelength, and a value for a range is a mean over photon energy.", "These are the figures of the magnetic order that is given, and can change much with that order. The plasma energy and colour can be far off if the moments are false. The 4f electrons of Sm are held in the core, so every transition from or to them is missing.", "The lowest plasmon is taken as the first energy at which ε₁ rises through zero with an ε₂ under 2, or under 5 if that zero is sharp. The strongest peak of energy loss can lie far higher. Over 8 eV ε₁ often grazes zero, so the plasmon can be many eV wide, and another zero could have counted. Its energy hasn't been tested against measurement.", "The remaining notes are on the crystal's structure and ground state.", "Sm is calculated as trivalent, with its 4f electrons held in the core, so their moment and levels are left out. Its PAW file is pslibrary's, regenerated with an added f projector that was set by agreement with VASP.", "r²SCAN can give a metal moments that are too large, or that the real one lacks, and can choose the wrong order."], "structure": {"cell": {"a": 4.106, "c": 15.7}, "sites": [["Sm", "4e", 0, 0, 0.1742], ["Ti", "4c", 0, 0.5, 0], ["Ge", "4e", 0, 0, 0.3808]], "relaxed_in": "r²SCAN", "starting_structure": "a measured one from the Crystallography Open Database"}, "values": {"unscreened_plasma_energy_of_free_electrons_eV": 2.52, "least_unscreened_plasma_energy_over_polarisations_eV": 1.76, "polarisation_of_plasmon_and_onset": "across c", "lowest_plasmon_eV": 15.2, "interband_onset_eV": null, "reflectance_percent": {"450 nm": 39, "550 nm": 48, "633 nm": 49, "650 nm": 49}, "permittivity_at_633_nm": {"ε1": 5.3, "ε2": 18}, "interband_ε2": {"0.5 eV": 22, "0.75 eV": 21, "1 eV": 20, "1.25 eV": 17, "1.5 eV": 18, "2 eV": 18, "3 eV": 13, "5 eV": 8.6}, "colour_CIELAB": {"L*": 74, "a*": 0, "b*": 8, "C*": 8}, "sunlight_absorbed_by_an_opaque_piece_percent": 53, "daylight_through_a_10_nm_film_percent": 29, "width_of_hyperbolic_range_eV": 0.0, "absorption_of_a_small_sphere_in_water_um2_per_um3": {"400 to 700 nm": 15, "700 to 1350 nm": 5.2}, "mean_interband_ε2_from_800_to_2500_nm": 20}, "ground_state": {"method": "r²SCAN", "program": "our DFT code", "energy_above_hull_meV_per_atom": 0, "magnetic_order_without_4f_moments": "ferromagnetic"}, "notes_on_the_results": {"notes": ["The free electrons' plasma energy is 2.52 eV (2.8 across c and 1.8 along c). The plasmon is given for light polarised across c, where the crystal conducts best. That polarisation's ε₁ first rises through zero at 0.56 eV, but with an ε₂ of 25 that is too damped to count as a plasmon. The lowest zero that is sharp, or has little loss, is the plasmon at 15.20 eV.", "For light polarised across c, the ε₂ of the transitions between bands is already over 1 at 0.3 eV, the lowest energy that is looked at, so no onset is given. A clear window, in which it stays under 1 just above the plasmon, is looked for only where the plasmon lies under 5 eV.", "At 633 nm, depending on the polarisation, it reflects 47% across c and 51% along c, a contrast of 4 points.", "The absorption of a small sphere of it in water has no strong, clear peak between 0.5 and 5 eV, but rises to 50 μm² per μm³ by 5 eV. The sphere's plasmon needs ε₁ near −3.5 and a small ε₂.", "From 3.95 eV to 4.46 eV, ε₁ is negative for one polarisation and positive for another, and that is the widest of several such stretches. But to count as hyperbolic it has to be larger in size than ε₂ in both, and no such range is 0.05 eV wide. Within that stretch it comes nearest at 4.32 eV, where ε is −0.82 + 8.5i across c and 3.2 + 11i along c."]}, "run_times": {"this_property": ["Our DFT code, r²SCAN single point with independent-particle optics (6 atoms, 800 k-points, 58 empty bands, spin-polarised): 10 min on 4 vCPUs (AMD EPYC)."]}}